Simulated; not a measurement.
{"formula": "CaZnSi2O6", "space_group": "C2/c", "property": "Seebeck coefficient against doping and temperature", "of": {"carriers": "holes"}, "method": {"name": "Boltzmann equation at a constant relaxation time, on HSE06's bands with spin–orbit coupling", "program": "The DFT code and BoltzTraP2 26.3.1", "known_error": "In our only tests with gaps over 1 eV in r²SCAN, on three oxides and TiCoSb, whose gaps reach 2.2 eV, it fell short of all 14 measured coefficients, typically by a third. Our tests had bands that were fitted to HSE06's levels at fewer k-points."}, "notes": ["Each mass is that of one parabolic band with as many holes and the same conductivity or Seebeck coefficient.", "The values without an axis are for grains of all orientations side by side. In so low a symmetry the axes are the conductivity's principal ones, which are found anew at each doping and temperature.", "While one sign of carrier conducts, the coefficient depends on how the relaxation time changes with energy, and not on its length. The second set of values has scattering in proportion to the density of states, which in doped crystals missed measurements by more, nearly always falling short, and sometimes had the wrong sign.", "Doping only moves the Fermi level in the static crystal's bands, which is crude at 10²¹ per cm³. Phonon drag and polarons are left out, and whether the crystal can be so doped or so heated isn't calculated.", "The remaining notes are on the crystal's structure and ground state.", "The gap in r²SCAN is typically 20 to 30% too narrow, by our tests."], "caution": "Some of these results are doubtful; see the notes after them.", "values": {"net_doping_per_cm3": [1e+18, 1e+19, 1e+20, 1e+21], "seebeck_coefficient_microvolt_per_K": {"300 K": [662, 464, 270, 98], "600 K": [749, 551, 353, 164], "900 K": [801, 602, 405, 211]}, "seebeck_coefficient_with_scattering_by_density_of_states_microvolt_per_K": {"300 K": [604, 406, 213, 44], "600 K": [690, 492, 294, 104], "900 K": [746, 547, 349, 156]}, "seebeck_coefficient_by_axis_microvolt_per_K": {"best conducting": {"300 K": [661, 463, 268, 95], "600 K": [747, 549, 351, 162], "900 K": [799, 601, 403, 210]}, "second": {"300 K": [658, 460, 266, 91], "600 K": [740, 542, 344, 154], "900 K": [791, 593, 395, 201]}, "third": {"300 K": [676, 478, 284, 120], "600 K": [772, 573, 376, 186], "900 K": [821, 622, 424, 230]}}, "conductivity_over_relaxation_time_1e18_per_ohm_m_s": {"300 K": [0.011, 0.11, 1.1, 8.9], "600 K": [0.0072, 0.072, 0.7, 5.9], "900 K": [0.0048, 0.048, 0.47, 4.2]}, "conductivity_over_relaxation_time_by_axis_1e18_per_ohm_m_s": {"best conducting": {"300 K": [0.014, 0.14, 1.4, 11], "600 K": [0.0089, 0.089, 0.87, 7.3], "900 K": [0.0059, 0.059, 0.58, 5.2]}, "second": {"300 K": [0.014, 0.14, 1.3, 11], "600 K": [0.0085, 0.084, 0.83, 6.8], "900 K": [0.0054, 0.054, 0.53, 4.7]}, "third": {"300 K": [0.0055, 0.055, 0.54, 4.9], "600 K": [0.0042, 0.042, 0.41, 3.7], "900 K": [0.0031, 0.031, 0.3, 2.8]}}, "fermi_level_below_the_valence_band_top_eV": {"300 K": [-0.14, -0.08, -0.01, 0.08], "600 K": [-0.34, -0.22, -0.1, 0.03], "900 K": [-0.57, -0.4, -0.22, -0.03]}, "conductivity_mass_in_electron_masses": {"300 K": [2.5, 2.5, 2.6, 3.2], "600 K": [3.9, 3.9, 4.0, 4.7], "900 K": [5.9, 5.9, 5.9, 6.7]}, "seebeck_mass_in_electron_masses": {"300 K": [3.7, 3.7, 3.7, 3.5], "600 K": [3.6, 3.6, 3.6, 3.5], "900 K": [3.6, 3.6, 3.6, 3.5]}, "highest_power_factor_over_relaxation_time_1e10_W_per_m_K2_s": {"300 K": 11, "600 K": 16, "900 K": 19}, "doping_at_that_power_factor_per_cm3": {"300 K": 4e+20, "600 K": 8e+20, "900 K": 1e+21}, "seebeck_coefficient_at_that_power_factor_microvolt_per_K": {"300 K": 162, "600 K": 182, "900 K": 211}, "gap_of_these_bands_eV": 6.17}, "structure": {"cell": {"a": 9.815, "b": 8.95, "c": 5.256, "beta": 105.93}, "sites": [["Ca", "4e", 0, 0.2009, 0.25], ["Zn", "4e", 0, 0.5943, 0.25], ["Si", "8f", 0.2136, 0.0927, 0.7699], ["O", "8f", 0.1164, 0.4111, 0.1439], ["O", "8f", 0.1396, 0.2492, 0.6775], ["O", "8f", 0.1499, 0.0186, 0.005]], "relaxed_in": "r²SCAN", "starting_structure": "a measured one from the Crystallography Open Database"}, "ground_state": {"method": "r²SCAN", "program": "dft", "energy_above_hull_meV_per_atom": 10, "magnetic_order": "none"}, "notes_on_the_results": {"notes": ["HSE06's levels were calculated at every k-point. A rough fit to them, from r²SCAN's bands, served only to choose the first of those k-points.", "The bands have a gap of 6.17 eV, against a gap of 4.98 eV in r²SCAN with spin–orbit coupling.", "Within 0.3 eV of their top, the valence bands have maxima at a point near k = (0, 0.57, 0) (2 valleys), at the zone-boundary point k = (1, 0, 0) (one valley, 0.14 eV lower) and at the zone-boundary point k = (0, 0, 0.5) (one valley, 0.23 eV lower). Here k is in the reciprocal axes of the conventional cell. Valleys with a barrier of under 15 meV between them count as one. Where two bands cross, the interpolation can make the crossing look like a valley.", "The sums count the calculated bands' states within 1.2 eV of the band edges, with BoltzTraP2's limit on the Fermi function's argument (fd._FD_XMAX) set to 60. For the second set, our script finds the mean squared velocity at each energy in bins of 0.005 meV, on up to eight randomly shifted k-meshes.", "BoltzTraP2 interpolated the bands from 189 k-points that symmetry leaves distinct, and misses further points near the edges by about 2 meV. As a check, the sums were repeated with those further points in the interpolation, with other random shifts. That changes the given tables of Seebeck coefficients and conductivities by 1% or less, with a coefficient's size taken as at least 86 μV/K and at most 500.", "The highest power factor is sought among the dopings of 10¹⁷ to 10²¹ per cm³ that give the coefficient the carriers' own sign, and leave the Fermi level within 0.5 eV of the gap. At 900 K it is still rising at one of those limits."]}, "run_times": {"this_property": ["r²SCAN+SOC single point with band energies, 6 runs (20 atoms, 45 k-points): from 13 s (bands at 8 k-points) to 36 s (bands at 85 k-points) on 16 vCPUs (AMD EPYC), summing to 2.7 min.", "Gaussian-process model of a hybrid's correction to the bands, 4 runs: 2 s each on 4 vCPUs (AMD EPYC), summing to 8 s.", "HSE06+SOC single point with band energies, 6 runs (20 atoms, 18 k-points, light settings): from 2.2 min (bands at 12 k-points) to 24 min (bands at 89 k-points) on 16 vCPUs, summing to 72 min.", "BoltzTraP2, band interpolation and Boltzmann transport, 2 runs (20 atoms, 11 bands): 32 s (225 irreducible k-points) and 35 s (189 irreducible k-points) on 4 vCPUs (AMD EPYC).", "BoltzTraP2, band interpolation and search for valleys (20 atoms, 11 bands, 189 irreducible k-points): 4 s on 4 vCPUs (AMD EPYC).", "Together these used 20 vCPU-hours."]}}